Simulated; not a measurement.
{"formula": "WMoTe2Se2", "space_group": "P3m1", "property": "relaxed structure and formation energy", "method": {"name": "r²SCAN+rVV10", "program": "our DFT code", "known_error": "On layered crystals in our tests, it missed measured formation enthalpies by 0.08 eV per atom and volumes by 1.9% on average. Its competing phases and elements may have used any of our builds. Put on one zero, their energies agreed within 0.13 meV per atom in nine of ten, but about one magnetic run in fifty ended in another state."}, "notes": ["A learned potential took the relaxation's first steps, and DFT finished it. No distortion of lower symmetry was looked for, except any that an order of spins or orbitals brings, so the crystal may be unstable against one.", "The values with spin–orbit coupling rest on a further run, with no atom moved. All the others leave it out. In our tests on six compounds, our DFT code and VASP differed by 0.01 eV per atom on average in the coupling's effect on the formation energy.", "The hull is built from a list of measured and predicted phases of these elements, in the same method. Most of those were relaxed by a learned potential and then loosely by DFT, which in a few left the potential's cell as it was.", "In our tests the cohesive energies of 22 transition metals missed by 0.4 eV per atom on average, and a compound carries its elements' errors in proportion.", "A label such as Te1 counts that element's sites, in the structure's order.", "The formation energy is relative to bcc W, bcc Mo, trigonal Te and trigonal Se.", "Without spin–orbit coupling, a narrow gap in r²SCAN+rVV10 of a compound of Sb, Te, Hg or Tl can be too wide as well as too narrow."], "caution": "Some of these results are doubtful; see the notes after them.", "values": {"formation_energy_eV_per_atom": -0.408, "energy_above_hull_meV_per_atom": 52, "cohesive_energy_eV_per_atom": 4.54, "band_gap_eV": 0.66, "gap_is_direct": false, "least_direct_gap_eV": 1.19, "density_g_per_cm3": 8.31, "volume_Å3_per_atom": 23.08, "magnetic_order": "none", "formation_energy_with_spin_orbit_eV_per_atom": -0.391, "band_gap_with_spin_orbit_eV": 0.61, "least_direct_gap_with_spin_orbit_eV": 0.95, "dimensions_of_bonding": 2, "is_polar": true, "nearest_neighbours_Å": {"Mo–Se": 2.54, "W–Se": 2.55, "Mo–Te": 2.71, "W–Te": 2.71}, "neighbours": {"W": "3 Se at 2.55 Å, 3 Te at 2.71 Å and 6 W at 3.42 Å [WSe₃Te₃ trigonal prism]", "Mo": "3 Se at 2.54 Å and 3 Te at 2.71 Å [MoSe₃Te₃ trigonal prism]", "Te1": "3 Mo at 2.71 Å", "Te2": "3 W at 2.71 Å", "Se1": "3 Mo at 2.54 Å", "Se2": "3 W at 2.55 Å"}, "shortest_distances_of_other_pairs_Å": {"Mo–Mo": 3.42}, "lowest_mixture_of_other_formulas": [{"formula": "MoTe2", "space_group": "P6_3/mmc", "share_of_atoms": 0.5, "formation_energy_eV_per_atom": -0.306, "structure_is_from": "the Materials Project"}, {"formula": "WSe2", "space_group": "P6_3/mmc", "share_of_atoms": 0.5, "formation_energy_eV_per_atom": -0.614, "structure_is_from": "the Materials Project"}], "energy_above_that_mixture_meV_per_atom": 52}, "structure": {"cell": {"a": 3.419, "c": 13.681}, "sites": [["W", "1a", 0, 0, 0], ["Mo", "1b", "1/3", "2/3", 0.4687], ["Te", "1a", 0, 0, 0.6041], ["Te", "1b", "1/3", "2/3", 0.8643], ["Se", "1a", 0, 0, 0.3513], ["Se", "1b", "1/3", "2/3", 0.1178]], "relaxed_in": "r²SCAN+rVV10", "before_relaxation": {"source": "a calculated one from the Alexandria database", "space_group": "P3m1", "cell": {"a": 3.439, "c": 14.564}, "sites": [["W", "1a", 0, 0, 0], ["Mo", "1b", "1/3", "2/3", 0.4744], ["Te", "1a", 0, 0, 0.6027], ["Te", "1b", "1/3", "2/3", 0.8712], ["Se", "1a", 0, 0, 0.3633], ["Se", "1b", "1/3", "2/3", 0.1117]]}}, "notes_on_the_results": {"notes": ["With a gap as narrow as this crystal's, r²SCAN+rVV10 can put the wrong valley lowest, as it does in Ge.", "Through its 3 Te and 3 Se, W shares edges with 6 W. Through its 3 Te and 3 Se, Mo shares edges with 6 Mo.", "The strongest bonds, judged by their lengths, form layers, and the shortest contact between those is Se–Se at 3.76 Å.", "Another structure of this formula, one from the Materials Project in space group P-3m1, lies 18 meV per atom below the crystal. That structure has a formation energy of −0.425 eV per atom and 23.0 Å³ per atom, and is listed with 12 atoms in its primitive cell. On its own mesh of k-points, that structure's gap is 0.7 eV in r²SCAN+rVV10 (a full calculation, which looks between those k-points, may find it up to 1 eV narrower, or closed).", "No moments survive from a start with parallel spins.", "The band gap is indirect, from Γ to a point near k = (0.19, 0.2, 0.01). The least direct gap lies at K. Here k is in the reciprocal axes of the conventional cell."]}, "run_times": {"relaxation_and_ground_state": ["The learned potential PET-MAD, first guess at the structure, which DFT may not use (6 atoms): 14 s on 4 vCPUs (AMD EPYC).", "Our DFT code, r²SCAN+rVV10 single point, 3 runs (6 atoms): from 8 s (144 k-points) to 12 s (288 k-points) on 4 vCPUs (AMD EPYC), summing to 32 s.", "Our DFT code, r²SCAN+rVV10 relaxation, 2 runs (6 atoms): 16 s (98 k-points, 8 steps) and 17 s (225 k-points, 4 steps) on 4 vCPUs (AMD EPYC).", "Our DFT code, r²SCAN+rVV10 relaxation (6 atoms, 288 k-points, 2 steps): 7 s on 16 vCPUs (AMD EPYC).", "Our DFT code, r²SCAN+rVV10 single point with band energies, 3 runs (6 atoms, 225 k-points): from 9 s (bands at 21 k-points) to 24 s (bands at 116 k-points) on 4 vCPUs (AMD EPYC), summing to 42 s.", "Our DFT code, r²SCAN+rVV10+SOC single point with band energies (6 atoms, 144 k-points, bands at 9 k-points): 8 s on 16 vCPUs (AMD EPYC).", "Together these used 12 vCPU-minutes."]}}